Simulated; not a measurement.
{"formula": "In4Se3S", "space_group": "Pmn2_1", "property": "lattice thermal conductivity", "of": {"temperature_K": 300}, "method": {"name": "harmonic phonons by finite displacements in r²SCAN+rVV10", "program": "Our DFT code for the forces and phonopy 4.13 for the interpolation, with our own scripts for the force constants and sums", "known_error": "In our tests of r²SCAN, 11 of 136 crystals with a measured structure had an imaginary mode, and in 7 crystals whose lowest mode was at 20i to 73i cm⁻¹, VASP's lay within 9 cm⁻¹ of it."}, "notes": ["Wavevectors q are in the reciprocal axes of the conventional cell."], "caution": "The crystal's structure or ground state is in some doubt; see the notes after the results.", "structure": {"cell": {"a": 8.014, "b": 9.807, "c": 6.536}, "sites": [["In", "2a", 0, 0.1544, 0], ["In", "2a", 0, 0.8393, 0.4687], ["In", "4b", 0.2473, 0.6284, 0.9502], ["Se", "2a", 0, 0.2225, 0.5519], ["Se", "4b", 0.2502, 0.6271, 0.5495], ["S", "2a", 0, 0.762, 0.0514]], "relaxed_in": "r²SCAN+rVV10", "starting_structure": "a calculated one from the Alexandria database"}, "values": {"conductivity_W_per_m_K": null}, "ground_state": {"method": "r²SCAN+rVV10", "program": "our DFT code", "energy_above_hull_meV_per_atom": 149, "magnetic_order": "none"}, "notes_on_the_results": {"notes": ["No conductivity was calculated, since the Boltzmann equation needs every phonon to be real.", "There are imaginary modes at 2 of the 8 wavevectors that were calculated. The lowest calculated mode is 14i cm⁻¹ at q = (0, 1/2, 0). It has 63% of its kinetic energy on In and 33% on Se, and moves the atoms mostly along a. So the crystal would probably distort at 0 K, unless zero-point motion prevents it. Heat can make such a structure stable, which harmonic phonons can't show.", "The remaining notes are on the crystal's structure and ground state.", "At its size, the gap in r²SCAN+rVV10 is typically 20 to 40% too narrow, by our tests, and can be under half the real one."]}, "run_times": {"this_property": ["Our DFT code, r²SCAN+rVV10 single point, 119 runs: from 20 s (16 atoms, 128 k-points) to 4.6 min (32 atoms, 64 k-points) on 16 vCPUs, summing to 2.9 h.", "Our DFT code, r²SCAN DFPT permittivity and Born charges with their ground state (16 atoms, 54 k-points, further k-points of its own for the field's response): 82 s on 16 vCPUs (Intel Xeon).", "phonopy, phonon spectrum and thermal properties from given force constants (16 atoms): 2 s on 4 vCPUs (AMD EPYC).", "phonopy, phonon density of states from given force constants (16 atoms): 2 s on 4 vCPUs (AMD EPYC).", "Together these used 47 vCPU-hours."]}}